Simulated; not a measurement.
{"material": "amorphous Fe₅₉Co₂₃B₁₂Al₆", "nominal_atomic_percent": {"Al": 6.0, "B": 12.0, "Co": 23.0, "Fe": 59.0}, "how_its_cells_were_made": "The learned potential PET-OMat-S 1.0 cooled 4 melts of about 100 atoms (starting temperature 2600 to 2800 K) at 72 to 76 K/ps, with its pressure corrected to DFT's, to 45% of their starting temperature, and then to 300 K in a few ps. VASP, in r²SCAN at one k-point, with collinear spin from a ferromagnetic start, then relaxed each glass's atoms and volume at 0 K. So fast a quench leaves more disorder than a real glass has, and the composition may really crystallise or unmix.", "cell": "Number 4 of 4. One cell's values scatter about the glass's.", "atoms_in_the_cell": {"Al": 6, "B": 12, "Co": 24, "Fe": 60}, "structure": {"method": "A learned potential's quench, relaxed in r²SCAN by VASP.", "cubic_cell_side_angstrom": 10.411, "positions_angstrom": {"Al": [[4.27, 9.41, 0.01], [10.18, 1.07, 9.53], [2.6, 9.78, 2.06], [4.92, 5.51, 2.42], [4.96, 2.81, 2.98], [2.16, 6.72, 8.34]], "B": [[9.59, 8.6, 2.36], [0.8, 9.48, 9.26], [6.49, 7.7, 8.86], [7.67, 3.95, 7.88], [6.34, 0.48, 4.24], [0.45, 5.8, 2.23], [2.8, 0.85, 7.59], [9.48, 7.42, 6.36], [1.9, 7.21, 4.57], [6.47, 0.93, 8.0], [2.34, 2.21, 0.93], [0.4, 0.52, 5.13]], "Co": [[5.26, 1.26, 6.14], [8.86, 5.83, 5.08], [6.88, 2.57, 4.42], [7.28, 2.96, 1.96], [2.05, 8.2, 10.36], [4.92, 3.66, 5.37], [10.37, 5.59, 9.17], [5.31, 9.13, 2.23], [9.65, 4.97, 0.85], [5.58, 9.01, 4.94], [6.38, 7.27, 3.12], [1.26, 8.0, 6.36], [2.54, 1.75, 2.96], [9.02, 9.21, 9.85], [2.07, 4.4, 8.31], [1.39, 2.15, 8.06], [2.57, 5.55, 5.78], [2.83, 3.68, 4.25], [2.53, 5.79, 3.08], [9.19, 2.7, 0.77], [8.17, 6.87, 9.78], [2.21, 1.4, 5.56], [6.15, 1.7, 10.39], [5.98, 7.03, 6.92]], "Fe": [[8.48, 5.88, 7.56], [9.16, 4.0, 3.06], [3.63, 9.96, 6.18], [4.25, 5.26, 7.37], [0.34, 5.73, 6.75], [2.2, 0.57, 9.95], [0.98, 10.29, 7.28], [0.09, 10.16, 3.25], [3.57, 7.29, 1.36], [1.09, 3.8, 2.19], [1.72, 5.73, 0.52], [3.74, 7.98, 3.77], [4.5, 0.81, 8.69], [7.94, 4.31, 9.86], [4.22, 0.33, 3.86], [5.63, 4.0, 0.53], [8.02, 8.29, 7.64], [7.31, 0.02, 5.93], [10.31, 7.89, 8.32], [2.78, 9.16, 8.27], [0.37, 9.6, 0.86], [4.16, 1.24, 1.19], [10.2, 7.81, 4.43], [9.88, 1.6, 6.59], [6.71, 9.77, 9.79], [6.99, 4.93, 3.9], [9.82, 3.57, 8.09], [3.52, 2.85, 7.02], [7.51, 7.61, 5.27], [8.61, 0.36, 1.34], [6.25, 5.53, 8.8], [5.78, 7.1, 0.42], [8.75, 1.25, 3.98], [8.02, 2.12, 9.04], [5.69, 3.1, 8.32], [0.48, 2.41, 4.16], [0.54, 1.46, 1.63], [3.66, 7.63, 6.35], [9.5, 9.49, 5.84], [1.21, 3.57, 6.15], [4.45, 7.51, 8.85], [3.31, 3.94, 1.47], [8.45, 0.08, 7.96], [7.89, 9.35, 3.53], [3.91, 5.41, 9.86], [6.69, 4.8, 6.29], [8.95, 6.64, 2.83], [1.26, 7.73, 2.55], [5.05, 6.16, 4.89], [5.63, 9.33, 7.58], [1.02, 3.26, 10.18], [1.9, 9.49, 4.59], [7.35, 5.55, 1.48], [7.71, 8.32, 1.34], [0.57, 5.18, 4.28], [10.1, 7.26, 0.71], [9.12, 3.68, 5.58], [7.47, 2.3, 6.7], [6.42, 0.75, 2.23], [3.54, 2.86, 9.63]]}}, "density": {"method": "The volume that VASP's r²SCAN gave after the learned potential's quench.", "known_error": "Against 31 measured amorphous metals it was 3% high on average, and its root-mean-square error in a change was 9%.", "g_per_cm3": 7.44}}